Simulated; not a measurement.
{"formula": "RbY5Se8", "space_group": "C2/m", "property": "orbital make-up of the electronic states", "method": {"name": "r²SCAN+rVV10, with Löwdin's projections of the states", "program": "our DFT code", "known_error": "In our tests on 61 crystals, our DFT code and VASP agreed within 0.05 eV on a centre and 1 point on a share nine times in ten, but another choice of orbitals often changes a share by 10 to 60% of itself, and typically moves a centre by 0.1 eV, or by 0.3 for an early metal's d and 0.7 for a metal's p."}, "notes": ["Our DFT code projects the states on free atoms' orbitals, made orthogonal by Löwdin's method, and our own script averages over energy, so counts and shares are approximate.", "A shell's centre is the mean energy of the middle 80% of its filled states, over all its element's atoms, and its marks are the means around their 10% and 90% points. Its count includes its share of the bonds, so a formally empty shell has one too.", "Energies are from the valence-band top, and states are counted down to −17 eV. A shell may have gaps between its marks, so its centre is a mean and needn't be a level. Weight in a distant band can pull a mark far out, and the centre too.", "The shares of the highest filled and the lowest empty state are means over any states that are degenerate with them. Those within 0.3 eV can differ, since a flatter band nearby can outweigh that state.", "The rest of the states lies in shells that aren't named, such as most elements' outer s, or in no orbital, as between the atoms. Most metals' empty p shells aren't projected on, so their neighbours' counts and shares take in part of that weight.", "The d shell of Y is wide enough to take in part of the neighbours' states, so its weight in the filled states can be too high.", "These states are calculated without spin–orbit coupling, which would split Rb 4p and Se 4p.", "The remaining notes are on the crystal's structure and ground state.", "The gap in r²SCAN+rVV10 is typically 20 to 30% too narrow, by our tests."], "structure": {"cell": {"a": 21.11, "b": 4.123, "c": 9.898, "beta": 103.95}, "sites": [["Rb", "2a", 0, 0, 0], ["Y", "2d", 0, 0.5, 0.5], ["Y", "4i", 0.1549, 0, 0.4481], ["Y", "4i", 0.2021, 0, 0.8424], ["Se", "4i", 0.0776, 0, 0.6504], ["Se", "4i", 0.2717, 0, 0.3545], ["Se", "4i", 0.3321, 0, -0.0002], ["Se", "4i", 0.4202, 0, 0.6981]], "relaxed_in": "r²SCAN+rVV10", "starting_structure": "a calculated one from the Alexandria database"}, "values": {"filled_shells": {"Rb 4p": {"electrons_per_atom": 6.0, "centre_eV": -10.73, "lower_mark_eV": -10.9, "upper_mark_eV": -10.6}, "Y 4d": {"electrons_per_atom": 1.8, "centre_eV": null, "lower_mark_eV": null, "upper_mark_eV": -0.9}, "Se 4p": {"electrons_per_atom": 4.8, "centre_eV": -1.63, "lower_mark_eV": -3.0, "upper_mark_eV": -0.6}}, "shares_within_0.3_eV_of_the_valence_band_top_percent": {"Se 4p": 92, "Y 4d": 6, "the rest": 2}, "shares_within_0.3_eV_of_the_conduction_band_bottom_percent": {"Y 4d": 81, "Se 4p": 10, "the rest": 9}, "shares_of_the_highest_filled_state_percent": {"Se 4p": 98, "Y 4d": 1, "the rest": 1}, "shares_of_the_lowest_empty_state_percent": {"Y 4d": 77, "Se 4p": 11, "the rest": 13}}, "ground_state": {"method": "r²SCAN+rVV10", "program": "our DFT code", "energy_above_hull_meV_per_atom": 19, "magnetic_order": "none"}, "notes_on_the_results": {"notes": ["Part of Y 4d lies far down, among the s bands, which pull its lower mark down to −10.5 eV, and can pull its centre too, which comes out at −2.65 eV, so neither is given as a value.", "The highest energy at which Rb 4p holds most of the states is −10.60 eV, and the next band begins 6.90 eV above that."]}, "run_times": {"this_property": ["Our DFT code, r²SCAN+rVV10 single point with density of states (14 atoms, 108 k-points, 1,176-point k-mesh for the density of states): 1.9 min on 16 vCPUs (Intel Xeon)."]}}